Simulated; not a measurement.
{"formula": "Cs2NaInI6", "space_group": "Fm-3m", "property": "spin–orbit splittings at the band edges", "method": {"name": "r²SCAN with spin–orbit coupling", "program": "dft", "known_error": "In our tests on 11 semiconductors with no atom heavier than tellurium, r²SCAN's split-off energies were typically 5% under the measured ones (in Carrier and Wei, arXiv:cond-mat/0403409), while its gaps are usually too narrow, and its spin splittings have had only one test against measurement (Sakano et al., arXiv:1205.3005)."}, "notes": ["The bands, and so the gap, were made self-consistent with spin–orbit coupling, with no atom moved.", "The crystal has an inversion, which with time reversal keeps every level twofold, so no band's spins are split.", "The remaining notes are on the crystal's structure and ground state.", "The gap of a halide in r²SCAN+rVV10 is typically 25 to 35% too narrow, by our tests.", "With spin–orbit coupling a gap in r²SCAN+rVV10 is usually too narrow, so it needn't be nearer the real one than the gap without."], "caution": "Some of these results are doubtful; see the notes after them.", "values": {"r²SCAN_gap_without_the_coupling_eV": 1.13, "r²SCAN_gap_with_the_coupling_eV": 0.94, "valence_top_at": "Γ", "conduction_bottom_at": "Γ", "valence_spin_splitting_meV": 0, "valence_spin_splitting_coefficient_α_eV_Å": 0, "conduction_spin_splitting_meV": 0, "conduction_spin_splitting_coefficient_α_eV_Å": 0}, "structure": {"cell": {"a": 11.955}, "sites": [["Cs", "8c", 0.25, 0.25, 0.25], ["Na", "4a", 0, 0, 0], ["In", "4b", 0.5, 0.5, 0.5], ["I", "24e", 0.2572, 0, 0]], "relaxed_in": "r²SCAN+rVV10", "starting_structure": "a calculated one from the Alexandria database"}, "ground_state": {"method": "r²SCAN+rVV10", "program": "dft", "energy_above_hull_meV_per_atom": 26, "magnetic_order": "none"}, "notes_on_the_results": {"notes": ["Without the coupling, the valence edge at Γ is a threefold level. With it, the second pair of levels there lies under 1 meV lower than the first, and the third 335 meV lower. The closest fit to one threefold level has a split-off energy of 335 meV. That doesn't count as a value, since without the coupling another level lies 428 meV lower, and the coupling here may be strong enough to mingle the two.", "Without the coupling, the conduction edge isn't a threefold level that lies clear of the other bands, so it gets no split-off energy."]}, "run_times": {"this_property": ["r²SCAN single point, 2 runs (10 atoms): 11 s (5×5×5 k-mesh) and 12 s (3×3×3 k-mesh) on 4 vCPUs (Intel Xeon).", "r²SCAN single point with band energies, 2 runs (10 atoms, 3×3×3 k-mesh): 8 s (bands at 2 k-points) and 15 s (bands at 22 k-points) on 4 vCPUs (Intel Xeon).", "r²SCAN+SOC single point with band energies (10 atoms, 3×3×3 k-mesh, with a search for the band edges over many further k-points): 6 s on 16 vCPUs (AMD EPYC).", "Together these used 4.7 vCPU-minutes."]}}